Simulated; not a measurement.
{"formula": "Y5Sb2Te2", "space_group": "Cmce", "property": "Bader charges", "method": {"name": "r²SCAN+rVV10, with Bader's analysis of the density", "program": "our DFT code", "known_error": "In our tests on over 100 crystals, our DFT code's and VASP's mean charges of an element differed by 0.01 e in the median, and by about 0.3 e at most, in perchlorates, where our DFT code's match a calculation with all the electrons."}, "notes": ["Sites are numbered by element in the order of the structure's list, and are given only where an element's atoms differ by 0.05 e or more.", "A Bader charge is not an oxidation state: in a salt it's usually smaller, and in an alloy it also counts how the atoms share the space.", "Our own script averages the atoms' charges, and gives any maximum of the density on a bond between two like atoms of a non-metal or metalloid to those atoms.", "Electrons between the atoms, as in an electride, count as an atom's unless the density has a maximum there.", "The values leave out spin–orbit coupling."], "caution": "The crystal's structure or ground state is in some doubt; see the notes after the results.", "values": {"mean_charges_e": {"Y": 1.46, "Sb": -1.94, "Te": -1.71}, "charges_of_unlike_sites_e": {"Y1": 1.39, "Y2": 1.47}, "mean_basin_volumes_Å3": {"Y": 18.3, "Sb": 37.5, "Te": 41.3}}, "structure": {"cell": {"a": 15.266, "b": 8.065, "c": 8.088}, "sites": [["Y", "4a", 0, 0, 0], ["Y", "16g", 0.1348, 0.1576, 0.3421], ["Sb", "8f", 0, 0.1451, 0.6434], ["Te", "8d", 0.1997, 0, 0]], "relaxed_in": "r²SCAN+rVV10", "starting_structure": "a calculated one from the Alexandria database"}, "ground_state": {"method": "r²SCAN+rVV10", "program": "our DFT code", "energy_above_hull_meV_per_atom": 85, "magnetic_order": "ferromagnetic", "kind_of_order_is_decided_in_this_method": false}, "notes_on_the_results": {"notes": ["The remaining notes are on the crystal's structure and ground state.", "The magnetic order is undecided, since the lowest states are too close to rank with confidence. DFT often gives a metal weak moments that the real one lacks, so this one's may not be real."]}, "run_times": {"this_property": ["Our DFT code, r²SCAN+rVV10 single point with Bader charges (18 atoms, 200 k-points, spin-polarised): 80 s on 16 vCPUs (Intel Xeon)."]}}